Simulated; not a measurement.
{"formula": "CdHPO3", "space_group": "R-3", "property": "orbital make-up of the electronic states", "method": {"name": "r²SCAN, with Löwdin's projections of the states", "program": "our DFT code", "known_error": "In our tests on 61 crystals, our DFT code and VASP agreed within 0.05 eV on a centre and 1 point on a share nine times in ten, but another choice of orbitals often changes a share by 10 to 60% of itself, and typically moves a centre by 0.1 eV, or by 0.3 for an early metal's d and 0.7 for a metal's p."}, "notes": ["Our DFT code projects the states on free atoms' orbitals, made orthogonal by Löwdin's method, and our own script averages over energy, so counts and shares are approximate.", "A shell's centre is the mean energy of the middle 80% of its filled states, over all its element's atoms, and its marks are the means around their 10% and 90% points. Its count includes its share of the bonds, so a formally empty shell has one too.", "What a shell has below the lowest energy that is counted, as in the 2s bands of N, O and F, is left out, so its count can be short.", "In our tests against measurement (in arXiv:1505.05245 and arXiv:2007.11150), r²SCAN put the d states of Zn and Cd 1.6 to 3.2 eV too high.", "Energies are from the valence-band top, and states are counted down to −12 eV, or −17 for Cd 4d. A shell may have gaps between its marks, so its centre is a mean and needn't be a level. Weight in a distant band can pull a mark far out, and the centre too.", "The shares of the highest filled and the lowest empty state are means over any states that are degenerate with them. Those within 0.3 eV can differ, since a flatter band nearby can outweigh that state.", "The remaining notes are on the crystal's structure and ground state.", "The gap in r²SCAN is typically 20 to 30% too narrow, by our tests."], "caution": "Some of these results are doubtful; see the notes after them.", "structure": {"cell": {"a": 13.575, "c": 8.393}, "sites": [["Cd", "18f", 0.0488, 0.271, 0.0937], ["H", "18f", 0.022, 0.9092, 0.3839], ["P", "18f", 0.0218, 0.1876, 0.7133], ["O", "18f", 0.0123, 0.732, 0.3636], ["O", "18f", 0.0322, 0.8527, 0.1221], ["O", "18f", 0.0888, 0.8488, 0.7203]], "relaxed_in": "r²SCAN", "starting_structure": "a measured one from the Crystallography Open Database"}, "values": {"filled_shells": {"Cd 4d": {"electrons_per_atom": 10.0, "centre_eV": -5.88, "lower_mark_eV": -6.6, "upper_mark_eV": -3.9}, "H 1s": {"electrons_per_atom": 1.1, "centre_eV": -3.91, "lower_mark_eV": -8.4, "upper_mark_eV": -0.6}, "P 3p": {"electrons_per_atom": 1.4, "centre_eV": -5.14, "lower_mark_eV": -7.4, "upper_mark_eV": -2.6}, "O 2p": {"electrons_per_atom": 5.1, "centre_eV": -2.57, "lower_mark_eV": -6.4, "upper_mark_eV": -0.4}}, "shares_within_0.3_eV_of_the_valence_band_top_percent": {"O 2p": 91, "Cd 4d": 6, "H 1s": 1, "the rest": 2}, "shares_within_0.3_eV_of_the_conduction_band_bottom_percent": {"O 2p": 7, "H 1s": 5, "P 3p": 1, "the rest": 86}, "shares_of_the_highest_filled_state_percent": {"O 2p": 89, "Cd 4d": 8, "H 1s": 1, "the rest": 1}, "shares_of_the_lowest_empty_state_percent": {"H 1s": 6, "O 2p": 6, "P 3p": 1, "the rest": 87}}, "ground_state": {"method": "r²SCAN", "program": "our DFT code", "energy_above_hull_meV_per_atom": 0, "magnetic_order": "none"}, "notes_on_the_results": {"notes": ["The rest of the states lies in shells that aren't named, such as most elements' outer s, or in no orbital, as between the atoms. At the conduction-band bottom it is so large that the named shells are a poor description. Most metals' empty p shells aren't projected on, so their neighbours' counts and shares take in part of that weight."]}, "run_times": {"this_property": ["Our DFT code, r²SCAN single point with density of states (36 atoms, 4×4×4 k-mesh, 8×8×8 k-mesh for the density of states): 63 s on 16 vCPUs (AMD EPYC)."]}}